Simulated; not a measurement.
{"formula": "Li2Mn3PuS6", "space_group": "C2/m", "property": "band gap", "method": {"name": "HSE06, without phonons or spin–orbit coupling", "program": "dft", "known_error": "We have no test on such magnets, and in our tests on four magnetic dioxides of actinides HSE06 missed the measured gap by 0.3 eV on average."}, "notes": ["Whether the gap is direct is judged in the zone of the magnetic cell, which is twice as large as the crystal's primitive cell and folds its bands.", "HSE06 can hold up moments and open a false gap in a compound that is really a metal, as many with one d electron or a mixed valence are.", "Spin–orbit coupling, which is left out, splits a partly filled f shell, and may change this gap markedly.", "The remaining notes are on the crystal's structure and ground state.", "A partly filled 5f shell has several states in r²SCAN, and a calculation can end in one that is up to 0.1 eV per atom above the lowest, with another gap and another ranking of the magnetic orders.", "r²SCAN puts the filled 5f levels of plutonium too high and the empty ones too low, so the real gap may be much wider than r²SCAN's.", "r²SCAN can choose the wrong magnetic order, or give one to a crystal that really has none."], "caution": "The crystal's structure or ground state is in some doubt; see the notes after the results.", "values": {"band_gap_eV": 1.14, "gap_type": "indirect", "least_direct_gap_eV": 1.22, "band_gap_with_spin_orbit_eV": null}, "structure": {"cell": {"a": 6.41, "b": 11.106, "c": 6.491, "beta": 109.29}, "sites": [["Li", "4g", 0, 0.1671, 0], ["Mn", "2c", 0, 0, 0.5], ["Mn", "4h", 0, 0.3342, 0.5], ["Pu", "2b", 0, 0.5, 0], ["S", "4i", 0.2514, 0, 0.2625], ["S", "8j", 0.2458, 0.1679, 0.7347]], "relaxed_in": "r²SCAN", "starting_structure": "a calculated one from the Alexandria database"}, "ground_state": {"method": "r²SCAN", "program": "dft", "energy_above_hull_meV_per_atom": 3, "band_gap_eV": 0.3, "band_gap_with_spin_orbit_eV": 0.4, "magnetic_order": "antiferromagnetic"}, "notes_on_the_results": {"notes": ["HSE06 with spin–orbit coupling isn't set up here for magnets. The change that the coupling makes in r²SCAN would leave a gap of 1.24 eV, but what it does to this partly filled shell there needn't hold in HSE06.", "The remaining notes are on the crystal's structure and ground state.", "The ground state's moments on plutonium are the spins alone, without the orbital moments that spin–orbit coupling brings. The real moments on plutonium, and their order, may be quite different, or they may vanish."]}, "run_times": {"this_property": ["HSE06 single point with band energies, 2 runs (24 atoms, 18 k-points, bands at 9 k-points, spin-polarised): 22 to 34 min each on 16 vCPUs (Intel Xeon).", "PBEsol+U single point, 2 runs (24 atoms, 8 k-points, spin-polarised): 34 s to 4.2 min each on 4 vCPUs (Intel Xeon).", "PBEsol+U search for the lowest filling of the orbitals (24 atoms, 8 k-points, spin-polarised, light settings): 3.8 min on 4 vCPUs (Intel Xeon).", "Together these used 16 vCPU-hours."]}}